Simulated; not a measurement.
{"formula": "Fr2TaI6", "space_group": "I4/mmm", "property": "refractive index and optical absorption", "method": {"name": "r²SCAN+rVV10 by independent particles, moved to HSE06's gap, without excitons, local fields, phonons or spin–orbit coupling", "program": "dft", "known_error": "Our tests don't cover a spectrum that fails its checks."}, "notes": ["Coordinates of k are in the reciprocal axes of the conventional cell.", "The remaining notes are on the crystal's structure and ground state.", "Nearly all the compounds of Fr from which the hull is built are copies of like elements' compounds, so a missing competing phase is likelier than usual.", "The ground state's two gaps alone don't show whether spin–orbit coupling has inverted the bands.", "Without a U, the gap in r²SCAN+rVV10 of a compound with moments on an open d shell can be several times too narrow.", "The magnetic orders were compared without spin–orbit coupling, which is strong on Ta, and can change which is lowest.", "r²SCAN+rVV10 can choose the wrong magnetic order, or give one to a crystal that really has none."], "caution": "Some of these results are doubtful; see the notes after them.", "structure": {"cell": {"a": 8.336, "c": 11.149}, "sites": [["Fr", "4d", 0, 0.5, 0.25], ["Ta", "2a", 0, 0, 0], ["I", "4e", 0, 0, 0.2485], ["I", "8h", 0.2389, 0.2389, 0]], "relaxed_in": "r²SCAN+rVV10", "starting_structure": "a guess, made by putting other elements into another crystal's structure, with its cell estimated from like compounds, by learned potentials and a fit to DFT's volumes"}, "values": {"refractive_index_at_589_nm": null, "onset_of_direct_absorption_at_1_per_μm_eV": null}, "ground_state": {"method": "r²SCAN+rVV10", "program": "dft", "energy_above_hull_meV_per_atom": 0, "magnetic_order": "ferromagnetic", "kind_of_order_is_decided_in_this_method": false}, "notes_on_the_results": {"notes": ["The unshifted direct gap is under 0.15 eV. The dipoles grow as one over that gap, and a shift doesn't shrink them, so the absorption near the edge can be far too high. So none of the figures in these notes is given as a value.", "Optical spectrum by independent particles, in the DFT code with r²SCAN+rVV10, without excitons, local fields, phonons or spin–orbit coupling. Every transition is moved up by 0.78 eV, which makes the least direct gap 0.85 eV, as in HSE06. That is also its band gap.", "The transition across r²SCAN+rVV10's least direct gap, at the zone-boundary point k = (0.5, 0.5, 0), is forbidden or nearly so: its Kane energy 2|p|²/m is under 0.01 eV. The first one at that point whose mean Kane energy is 1 eV or more lies 1.89 eV higher.", "Averaged over polarisations, absorption reaches 1 per μm (10⁴ cm⁻¹) at 1.37 eV, which is 0.52 eV above the band gap of 0.85 eV, and 10 per μm at 2.74 eV. At 589 nm (2.10 eV) it is under 0.01 per μm. Direct absorption that is under 1 per μm, but can still matter in a thick piece, begins at the least direct gap of 0.85 eV.", "The polarisations' onsets lie close together: their spread, from where one reaches 1 per μm to where all do, is 0.08 eV.", "Up to 8 eV, the mean ε₂, smoothed by 0.1 eV, has peaks of 0.25 at 1.4 eV, 4.1 at 3.3 eV, 3.1 at 5.6 eV and 6.9 at 7.7 eV.", "With the ions held, the mean permittivity is 4.69 in the static limit, for a long-wave index of 2.17 and a birefringence of 0.104. At 589 nm the mean refractive index is 2.34 (2.28 across c and 2.46 along c), with a birefringence of 0.183. That photon's energy lies above the direct gap, so the index there is the real part of a complex one, and can change fast with the wavelength. The mean index rises by 0.3634 from 656 to 486 nm, for an Abbe number of 3.7, which doesn't count, since the crystal absorbs at or near those wavelengths.", "Sunlight (AM1.5G) offers 52.3 mA/cm² above the band gap of 0.85 eV, of which a film 500 nm thick on a mirror, with no reflection at its front, absorbs 17.3. With only the radiative loss of a perfect absorber with that gap, the film's efficiency would be 8.5%.", "The shift exceeds the gap that it corrects, so the strength of the absorption near the edge is uncertain. In a magnet one shift for all transitions is crude, and those within an ion's own shell, which colour many such crystals, are missing. If p, d or f levels of I form a band edge, spin–orbit coupling mixes them, which can brighten a weak or forbidden transition, though not one that parity forbids.", "The remaining notes are on the crystal's structure and ground state.", "The crystal's relaxation began in space group Fm-3m with 9 atoms in the primitive cell, and didn't keep that symmetry.", "The magnetic order is undecided, since the lowest states are too close to rank with confidence."]}, "run_times": {"this_property": ["HSE06 single point with band energies, 3 runs (9 atoms, 16 k-points, spin-polarised): from 33 s to 68 s (both of those: bands at 2 k-points) on 32 vCPUs (Intel Xeon), summing to 2.5 min.", "PBEsol+U single point, 2 runs (9 atoms, 2×2×2 k-mesh, spin-polarised): 14 to 22 s each on 4 vCPUs (Intel Xeon).", "PBEsol+U search for the lowest filling of the orbitals (9 atoms, 2×2×2 k-mesh, spin-polarised, light settings): 4.5 min on 4 vCPUs (Intel Xeon).", "r²SCAN+rVV10 single point with independent-particle optics, 2 runs (9 atoms, 6×6×6 k-mesh, spin-polarised): 60 s (1 k-point for the optics, 19 empty bands) and 4.5 min (70 empty bands, k·p interpolation between the k-points) on 16 vCPUs.", "Together these used 3.2 vCPU-hours."]}}